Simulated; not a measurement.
{"material": "amorphous C₆₃H₃₇ at 2.652 g/cm³", "family": "covalent amorphous films", "design": {"base": "C", "second": "H", "second_percent": 37, "third": null, "third_percent": 0, "fourth": null, "fourth_percent": 0, "packing": 102}, "nominal_atomic_percent": {"C": 63.0, "H": 37.0}, "method": "Learned potentials (NEPs) cooled 6 melts of about 135 atoms (starting temperature 4000 K) at 8.8 to 35 K/ps, at the design's density. Of several coolings of each, the amorphous one of lowest energy was annealed by the learned potential PET-MAD. The amorphous ones were 6 from NEP89. r²SCAN+rVV10 then relaxed each glass's atoms at 0 K. Springs hindered gas molecules from forming while it was hot, and where there is Si they also hinder any O from bonding to C or H. The density is an input. So fast a quench leaves far more dangling bonds than a real film has, and the composition may really crystallise or unmix. VASP then calculated the cells in r²SCAN+rVV10 at one k-point, without spin. A cell counts as relaxed if no force is over 0.15 eV/Å. A learned potential proposes how the ions follow a strain or a field, and directions in which it slides are pinned. That can leave one cell's modulus a fifth too high. The moduli are Voigt's averages, an upper bound. Neighbours are counted within 0.4 Å of the sum of their covalent radii but not across four-membered rings, and their means are over the atoms other than hydrogen. The mean bond length averages each kind of bond's median, and leaves out bonds to hydrogen. The formation energy is from the elements' crystals and molecules, whose runs had their own cutoff and k-meshes, with no correction. The electrons' responses are plain r²SCAN's. The spectrum is of independent electrons on a finer mesh, with the empty bands raised by HSE06's shift. The index is at 633 nm, from ε∞ in a finite field, with that spectrum's dispersion. A defect's absorption can pull a cell's index below √ε∞.", "check_against_measurements": {"summary": "Against measurements on deposited films, at their measured densities, this method's mean error, and its root-mean-square error in a change, were: Young's modulus 15% high and 31% (9 cases, and 4 with no value); index 31% high and 76% (10 cases, and 7 with no value); dielectric constant κ 4% low and 23% (13 cases, and 1 with no value). Over amorphous materials of all sorts, they were 1% high and 2% for 50 bond lengths, and 1% high and 13% for 53 coordination numbers. The index did no better than predicting no change. No formation energy or thermal conductivity was compared.", "properties": {"Young's modulus": {"bar": "missed, with an error in a change of 31%, against a bar of 22% and 143% for predicting no change", "least_change_taken_as_resolved": "37%"}, "dielectric constant κ": {"bar": "missed, with an error in a change of 23%, against a bar of 15% and 40% for predicting no change", "least_change_taken_as_resolved": "27%"}, "mean bond length": {"bar": "missed, with an error in a change of 2.7% among films, against a bar of 2% and 22% for predicting no change", "least_change_taken_as_resolved": "4%"}, "mean coordination number": {"bar": "missed, with an error in a change of 13% (15% among films), against a bar of 10% and 69% for predicting no change", "least_change_taken_as_resolved": "17%"}}, "failed": {"refractive index": "an error in a change of 76%, against a bar of 3.5% and 18% for predicting no change"}}, "density_g_per_cm3": {"mean": 2.652, "standard_error": 0.0, "cells": 6}, "youngs_modulus_gpa": {"mean": 484.805, "standard_error": 5.568, "cells": 6}, "mean_coordination": {"mean": 3.781, "standard_error": 0.02, "cells": 6}, "mean_bond_length_angstrom": {"mean": 1.499, "standard_error": 0.003, "cells": 6}, "formation_energy_ev_per_atom": {"mean": 0.302, "standard_error": 0.011, "cells": 6}, "pressure_gpa": {"mean": 32.818, "standard_error": 1.541, "cells": 6}, "reuss_lower_bound_on_youngs_modulus_gpa": 473.279, "neighbours": {"C": {"C": {"number": 3.194, "median_distance_angstrom": 1.499}, "H": {"number": 0.587, "median_distance_angstrom": 1.076}}, "H": {"C": {"number": 1.0, "median_distance_angstrom": 1.076}}}, "notes_on_the_results": {"remarks": ["Cell 1 gave no response to a field. Its gap in r²SCAN is under 0.25 eV, which is too narrow for a finite field.", "Cell 2 gave no response to a field. Its gap in r²SCAN is under 0.25 eV, which is too narrow for a finite field.", "Cell 3 gave no response to a field. Its gap in r²SCAN is under 0.25 eV, which is too narrow for a finite field.", "Cell 4 gave no response to a field. Its ε∞ was very uneven or far too large, as a level in the gap can make it, and is left out.", "HSE06's highest filled and lowest empty levels at Γ, which may be a defect's, lie 0.49, 0.66, 0.29, 0.35 eV apart in the cells. It puts the six levels on each side of the gap 0.76 eV further apart, on average, than r²SCAN does."]}, "run_times": ["melt and quenches on learned NEPs in LAMMPS, and an anneal on PET-MAD-S 1.6, 6 runs (135 to 136 atoms): 7,649 to 9,229 s each on 4 vCPUs (AMD EPYC).", "r²SCAN+rVV10 relaxation in VASP, 6 runs (135 to 136 atoms): 283 to 5,090 s each on 16 vCPUs (AMD EPYC, Intel Xeon).", "r²SCAN response to a field in VASP, with no result, 3 runs: 44 to 219 s each on 16 vCPUs (AMD EPYC, Intel Xeon).", "r²SCAN+rVV10 elastic constants in VASP, 6 runs (135 to 136 atoms): 622 to 1,394 s each on 16 vCPUs (AMD EPYC, Intel Xeon).", "HSE06 levels in VASP, 4 runs (135 atoms): 87 to 355 s each on 16 vCPUs (AMD EPYC, Intel Xeon).", "r²SCAN optical spectrum in VASP, 4 runs (135 atoms): 250 to 771 s each on 16 vCPUs (AMD EPYC, Intel Xeon).", "r²SCAN response to a field in VASP (135 atoms): 1,487 s on 16 vCPUs (AMD EPYC).", "r²SCAN+rVV10 force constants in VASP (135 atoms): 850 s on 16 vCPUs (AMD EPYC)."]}